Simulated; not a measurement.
{"formula": "CaAuP", "space_group": "Pnma", "property": "band gap", "method": {"name": "HSE06, without phonons or spin–orbit coupling, but for the values that name the coupling", "program": "dft", "known_error": "In our tests on 150 semiconductors to which it gave 1 to 4 eV, HSE06 missed the measured gap by 0.3 eV on average, and was up to about 1 eV too narrow in ionic ones."}, "notes": ["HSE06's band edges were sought on its k-mesh, at points where the ground state's bands lie at or near their edges, and where its own levels pointed to a narrower gap. So a place that symmetry doesn't fix is usually taken from those bands, and is only rough.", "The change that spin–orbit coupling makes to the gap is from HSE06 made self-consistent with it.", "In our tests on 16 gaps under 4 eV, HSE06 with the coupling was 0.2 eV narrower than measured on average, and it can be 1 eV narrower in an ionic crystal.", "Coordinates of k are in the reciprocal axes of the conventional cell."], "structure": {"cell": {"a": 7.733, "b": 5.695, "c": 6.249}, "sites": [["Ca", "4c", 0.1701, 0.25, 0.1316], ["Au", "4c", 0.0225, 0.25, 0.676], ["P", "4c", 0.3089, 0.25, 0.5508]], "relaxed_in": "r²SCAN", "starting_structure": "a calculated one from the Alexandria database"}, "values": {"band_gap_eV": 1.24, "gap_type": "indirect, but nearly direct", "valence_top_at": "near k = (0, 0.11, 0.5)", "conduction_bottom_at": "near k = (0, 0, 0.22)", "least_direct_gap_eV": 1.25, "least_direct_gap_at": "near k = (0, 0, 0.22)", "band_gap_with_spin_orbit_eV": 1.13, "gap_type_with_spin_orbit": "indirect", "least_direct_gap_with_spin_orbit_eV": 1.18}, "ground_state": {"method": "r²SCAN", "program": "dft", "energy_above_hull_meV_per_atom": 104, "band_gap_eV": 0.84, "band_gap_with_spin_orbit_eV": 0.77, "magnetic_order": "none"}, "notes_on_the_results": {"notes": ["The remaining notes are on the crystal's structure and ground state.", "The crystal lies 104 meV per atom above another structure of this formula, a measured one (COD 1510061) in space group P6_3/mmc."]}, "run_times": {"this_property": ["HSE06 single point with band energies, 2 runs (12 atoms): 14 s (3×3×3 k-mesh, bands at 2 k-points) and 34 s (64 k-points, bands at 4 k-points) on 16 vCPUs (Intel Xeon).", "HSE06+SOC single point with band energies (12 atoms, 3×3×3 k-mesh, bands at 2 k-points): 36 s on 32 vCPUs (AMD EPYC).", "Together these used 32 vCPU-minutes."]}}